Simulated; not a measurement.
{"formula": "La2Cu2O2SeS", "space_group": "P4mm", "property": "electronic permittivity and Born charges", "method": {"name": "HSE06 perturbation theory, with the ions held, on the structure from r²SCAN", "program": "dft", "known_error": "In our tests of HSE06 on 19 crystals without moments, the electronic permittivity was typically 2% from the measured one, and at worst 35% too low."}, "notes": ["The indices and the reflectance, at normal incidence, hold well below the gap and above the vibrations, and the polarisability is by Clausius and Mossotti's relation. A single permittivity is a mean over directions, and the single index and the reflectance follow from the mean electronic permittivity. The principal indices are listed lowest first, and the birefringence is their spread.", "Tensors have x along a and y in the plane of a and b, and a Born tensor is that of the atom at its site's listed position, with a row for each direction of the field. An element's sites are numbered in the structure's order.", "The structure's stability wasn't tested in HSE06.", "The remaining notes are on the crystal's structure and ground state.", "r²SCAN binds monovalent Cu in oxides too weakly against divalent Cu and the metal, by about 0.1 eV for each Cu atom in our test against measurement. So it makes Cu₂O unstable against CuO and Cu, though the real one is stable.", "r²SCAN puts Cu's and Ag's filled d levels too high, so such a compound's gap is typically 0.6 to 1.1 eV too narrow, and can close."], "values": {"electronic_permittivity": 6.23, "refractive_index": 2.5, "principal_refractive_indices": [2.38, 2.551, 2.551], "birefringence": 0.171, "reflectance_below_the_gap": 0.183, "electronic_polarisability_Å3_per_formula_unit": 21.3, "electronic_permittivity_tensor": [[6.51, 0, 0], [0, 6.51, 0], [0, 0, 5.66]], "born_charges_e": [{"site": "La1", "mean": 4.61, "tensor": [[4.52, 0, 0], [0, 4.52, 0], [0, 0, 4.78]]}, {"site": "La2", "mean": 4.5, "tensor": [[4.49, 0, 0], [0, 4.49, 0], [0, 0, 4.53]]}, {"site": "Cu", "mean": 0.8, "tensor": [[1.0, 0, 0], [0, 0.98, 0], [0, 0, 0.43]]}, {"site": "O", "mean": -3.12, "tensor": [[-3.04, 0, 0], [0, -3.02, 0], [0, 0, -3.31]]}, {"site": "Se", "mean": -2.2, "tensor": [[-2.42, 0, 0], [0, -2.42, 0], [0, 0, -1.76]]}, {"site": "S", "mean": -2.27, "tensor": [[-2.5, 0, 0], [0, -2.5, 0], [0, 0, -1.8]]}]}, "structure": {"cell": {"a": 4.017, "c": 8.691}, "sites": [["La", "1a", 0, 0, 0], ["La", "1b", 0.5, 0.5, 0.2883], ["Cu", "2c", 0.5, 0, 0.6621], ["O", "2c", 0.5, 0, 0.1439], ["Se", "1a", 0, 0, 0.485], ["S", "1b", 0.5, 0.5, 0.8097]], "relaxed_in": "r²SCAN", "starting_structure": "a calculated one from the Materials Project"}, "ground_state": {"method": "r²SCAN", "program": "dft", "energy_above_hull_meV_per_atom": 1, "magnetic_order": "none"}, "run_times": {"this_property": ["HSE06 single point (8 atoms, 32 k-points): 12 s on 16 vCPUs (AMD EPYC).", "HSE06 DFPT permittivity and Born charges with their ground state (8 atoms, 32 k-points, 128-point k-mesh for the field's response in a reduced basis, 864-point k-mesh for the sum of the electric susceptibility, 18-point k-mesh for the exact exchange in that response): 9.7 min on 32 vCPUs (AMD EPYC).", "Together these used 5.2 vCPU-hours."]}}